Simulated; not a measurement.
{"formula": "NaY(CO3)2", "space_group": "C2/c", "property": "band gap", "method": {"name": "HSE06, without phonons or spin–orbit coupling, but for the values that name the coupling", "program": "dft"}, "notes": ["Coordinates of k are in the reciprocal axes of the conventional cell."], "values": {"band_gap_eV": 6.07, "gap_type": "direct", "valence_top_at": "zone-boundary point k = (0, 1, 0)", "conduction_bottom_at": "zone-boundary point k = (0, 1, 0)", "least_direct_gap_eV": 6.07, "band_gap_with_spin_orbit_eV": 6.07}, "structure": {"cell": {"a": 7.419, "b": 10.017, "c": 6.859, "beta": 106.3}, "sites": [["Na", "4e", 0, 0.101, 0.25], ["Y", "4e", 0, 0.5795, 0.25], ["C", "8f", 0.2304, 0.3553, 0.2443], ["O", "8f", 0.0859, 0.3881, 0.0934], ["O", "8f", 0.1991, 0.0524, 0.6291], ["O", "8f", 0.2142, 0.2651, 0.7383]], "relaxed_in": "r²SCAN", "starting_structure": "a calculated one from the Alexandria database"}, "ground_state": {"method": "r²SCAN", "program": "dft", "energy_above_hull_meV_per_atom": 8, "band_gap_eV": 4.78, "magnetic_order": "none"}, "notes_on_the_results": {"notes": ["Spin–orbit coupling doesn't change the gap in r²SCAN on this structure, and so is taken not to change HSE06's."], "on_the_method": {"known_error": "In our tests on 19 crystals other than halides to which it gave over 6 eV, HSE06 missed the measured gap, mostly an edge of absorption, by 0.65 eV on average, and was usually too narrow."}}, "run_times": {"this_property": ["HSE06 single point with band energies (20 atoms, 3×3×3 k-mesh, bands at 5 k-points): 20 s on 16 vCPUs (AMD EPYC).", "r²SCAN+SOC single point with band energies (20 atoms, 45 k-points, with a search for the band edges over many further k-points): 16 s on 16 vCPUs (Intel Xeon).", "Together these used 9.6 vCPU-minutes.", "Of these, the runs added for a study of the band edges with spin–orbit coupling (methods run: r²SCAN+SOC) used 4.3 vCPU-minutes.", "A calculation may also rest on runs that weren't added for it."]}}